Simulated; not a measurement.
{"formula": "SrAg2SnS4", "space_group": "I222", "property": "lattice thermal conductivity", "of": {"temperature_K": 300}, "method": {"name": "the phonons' Boltzmann equation with three-phonon, four-phonon and isotope scattering, and wave-like tunnelling between branches, on forces from r²SCAN", "program": "The DFT code, phono3py 4.13 and FourPhonon 1.3, with our own scripts for the force constants", "known_error": "In our tests near 300 K, some in PBEsol, crystals that were too anharmonic for this method or had imaginary modes came out at 0.3 to 4 times the measured value."}, "notes": ["The crystal is taken as perfectly ordered, and any mixing of its elements on one kind of site, as in a solid solution, would usually lower the conductivity, and greatly if their masses differ widely.", "Wavevectors q are in the reciprocal axes of the conventional cell.", "The values leave out spin–orbit coupling.", "The remaining notes are on the crystal's structure and ground state.", "r²SCAN puts Cu's and Ag's filled d levels too high, so such a compound's gap is typically 0.6 to 1.1 eV too narrow, and can close."], "caution": "Some of these results are doubtful; see the notes after them.", "structure": {"cell": {"a": 6.9, "b": 7.125, "c": 7.824}, "sites": [["Ag", "4i", 0, 0, 0.3083], ["Sr", "2b", 0.5, 0, 0], ["Sn", "2d", 0, 0.5, 0], ["S", "8k", 0.202, 0.306, 0.8227]], "relaxed_in": "r²SCAN", "starting_structure": "a calculated one, made by putting other elements into a structure from the Materials Project or the Crystallography Open Database and relaxing it with the learned potential PET-OMat"}, "values": {"conductivity_W_per_m_K": null}, "ground_state": {"method": "r²SCAN", "program": "dft", "energy_above_hull_meV_per_atom": 0, "magnetic_order": "none"}, "notes_on_the_results": {"notes": ["The conductivity isn't settled, since at 300 K the calculated widths of its phonons are on average 8.1% of their frequencies, and we trust this perturbation theory only up to 8%. Without four-phonon scattering, whose calculated rates are unsure once they are so high, the mean width would be 5.2%. The fitted force constants give no imaginary phonon.", "The solution itself came to 0.59 W/(m K), as a mean over directions. That and the figures below may be far off, and count as no values. In our tests, crystals that were too anharmonic mostly came out at 0.4 to 0.9 times their measured conductivities, but CuI at 4 times. The force constants were fitted to the forces in 178 randomly displaced supercells, with Born charges found by perturbation theory with r²SCAN.", "By direction, the solution came to 0.74 W/(m K) along a, 0.49 along b and 0.55 along c.", "The heat capacity is 1.61 MJ/(m³ K). In displacements as large as classical thermal motion's, the cubic forces are 21% of the harmonic ones. The strongest bonds set that figure, which says little of a loosely held atom. Over all the modes, most of which carry little heat, the phonons' widths are on average 8.1% of their frequencies, and would be 5.2% without four-phonon scattering. Four-phonon collisions make 21% of the scattering of those that carry the heat.", "Half of the heat is carried by phonons below 29 cm⁻¹, and nine tenths below 177, in a spectrum that reaches 370 and whose widest gap runs from 274 to 330. Half is carried by free paths of over 7.8 nm, in modes that hold 0.72% of the heat capacity. Half is carried by phonons that are faster than 1.6 km/s, and half by those that live longer than 4.2 ps. These medians follow whichever modes still carry the heat, so more scattering can raise them.", "By frequency, in steps of 25 cm⁻¹ from zero, the shares of the heat are 40, 31, 7, 6, 3, 1, 1, 2, 3 and 3%, with 3% above 250. By branch, counted from the lowest at each wavevector, the first 6 carry 19, 29, 23, 3, 1 and 1%, and the other 18 together 24%.", "These are the 8 modes with the largest shares of the heat on this mesh of 1,458 wavevectors, each with its number of equivalent wavevectors, its frequency, speed and lifetime, and their joint share: branch 3 at q = (1/9, 0, 1/9), ×4, 28 cm⁻¹, 3.9 km/s, 11 ps, 3.6%; branch 2 at q = (0, 0, 1/9), ×2, 9 cm⁻¹, 1.8 km/s, 96 ps, 3.5%; branch 3 at q = (1/9, 0, 0), ×2, 24 cm⁻¹, 4.3 km/s, 12 ps, 3.0%; branch 3 at q = (0, 0, 1/9), ×2, 15 cm⁻¹, 3.0 km/s, 26 ps, 2.8%; branch 2 at q = (0, 1/9, 0), ×2, 9 cm⁻¹, 1.7 km/s, 60 ps, 2.4%; branch 2 at q = (1/9, 1/9, 1/9), ×8, 17 cm⁻¹, 1.8 km/s, 18 ps, 2.3%; branch 1 at q = (0, 0, 1/9), ×2, 8 cm⁻¹, 1.7 km/s, 64 ps, 2.1%; branch 3 at q = (1/9, 1/9, 1/9), ×8, 32 cm⁻¹, 3.5 km/s, 4.0 ps, 1.9%. The modes nearest Γ also stand for the longer waves that the mesh misses, so their shares, and those of the lowest frequencies, depend on the mesh. The four-phonon rates are sampled at random, so the lifetime and share of a mode that is scattered mostly that way can be far off.", "It would be 22% higher without four-phonon scattering, the same with one isotope of each element, and the same by relaxation times. Tunnelling between modes gives 29% of it, or 0.17 W/(m K), which is left out of the shares of the heat above. Our own correction for the longest sound waves, which phono3py's mesh samples poorly, gives 9% of the conductivity. In grains of 100 nm, whose walls scatter every phonon, it is 0.52 W/(m K), or 88% as much. That includes 0.17 W/(m K) of tunnelling, which was calculated again with the walls' scattering added to the modes' widths. Of the heat in those grains, tunnelling aside, half is carried below 33 cm⁻¹ and nine tenths below 200, and the lowest three branches carry 65%. With tunnelling, the conductivity within such a grain is 0.66 W/(m K) along a, 0.44 along b and 0.45 along c. Tunnelling isn't calculated again for the mean values without four-phonon scattering and with one isotope of each element, but is held at 0.17 W/(m K).", "By the fitted force constants, the lowest optical mode at Γ is 52 cm⁻¹, moving the atoms mostly along c, with 60% of its kinetic energy on Ag, 17% on Sr, 13% on S and 10% on Sn; and the lowest mode of the waves that double the cell, at q = (0, 1/2, 1/2), is 33 cm⁻¹, moving the atoms mostly along c, with 85% of its kinetic energy on Ag. Under 40 cm⁻¹ the fit can be off by tens of cm⁻¹, and can hide a weak instability. A mode can be low because its atoms are heavy, so these shares needn't show which atom is held most loosely.", "At 300 K its phonons are strongly damped. Heat then also shifts their frequencies, which is left out, and can change the value by a third or more.", "A separate calculation of its harmonic spectrum, by frozen waves, found no imaginary mode at its own wavevectors."]}, "run_times": {"this_property": ["Drawing of randomly displaced supercells: 2 s on 4 vCPUs (Intel Xeon).", "r²SCAN single point, 114 runs: from 7 s (40 atoms, 2×2×2 k-mesh) to 17 s (40 atoms, 12 k-points) on 16 vCPUs (AMD EPYC), summing to 21 min.", "r²SCAN single point, 68 runs: from 13 s (24 atoms, 12 k-points) to 29 s (32 atoms, 9 k-points) on 4 vCPUs (AMD EPYC), summing to 23 min.", "r²SCAN DFPT permittivity and Born charges with their ground state (8 atoms, 5×5×5 k-mesh, further k-points of its own for the field's response): 23 s on 16 vCPUs (AMD EPYC).", "phono3py and FourPhonon, phonon Boltzmann transport with three-phonon scattering and randomly sampled four-phonon processes, after a fit of force constants to given forces (8 atoms, 1,458 three-phonon q-points): 4.1 min on 16 vCPUs (AMD EPYC).", "Together these used 8.5 vCPU-hours."]}}